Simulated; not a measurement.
{"formula": "Ag2NiF6", "space_group": "P4_2/mnm", "property": "orbital make-up of the electronic states", "method": {"name": "r²SCAN+U (U = 2.4 eV on Ni), with Löwdin's projections of the states", "program": "our DFT code", "known_error": "In our tests on eleven compounds of Cr to Ni, VASP's U, which acts on other orbitals than our DFT code's, gave the d states 1 to 9 points more of the valence edge, in one made the lowest empty state another band's, and moved the d states' centre up by up to 0.4 eV and the anion's p down by up to 0.6 in the five where those were compared, while another choice of orbitals often changes a share by 10 to 60% of itself."}, "notes": ["Our DFT code projects the states on free atoms' orbitals, made orthogonal by Löwdin's method, and our own script averages over energy, so counts and shares are approximate.", "A shell's centre is the mean energy of the middle 80% of its filled states, over all its element's atoms, and its marks are the means around their 10% and 90% points. Its count includes its share of the bonds, so a formally empty shell has one too.", "What a shell has below the lowest energy that is counted, as in the 2s bands of N, O and F, is left out, so its count can be short.", "Energies are from the Fermi level, and states are counted down to −12 eV. A shell may have gaps between its marks, so its centre is a mean and needn't be a level. Weight in a distant band can pull a mark far out, and the centre too.", "The U lowers the filled states of the shell that it acts on and raises the empty ones, so these figures depend on its size.", "Densities of states are of both spins, and are converged to about 5%, except beside narrow peaks and in dips. Those at the Fermi level are averaged over about 0.1 eV, so beside a steep edge they take in its tail.", "The rest of the states lies in shells that aren't named, such as most elements' outer s, or in no orbital, as between the atoms. Most metals' empty p shells aren't projected on, so their neighbours' counts and shares take in part of that weight.", "The remaining notes are on the crystal's structure and ground state.", "r²SCAN+U can choose the wrong magnetic order, or give one to a crystal that really has none."], "caution": "The crystal's structure or ground state is in some doubt; see the notes after the results.", "structure": {"cell": {"a": 4.803, "c": 10.381}, "sites": [["Ag", "4e", 0, 0, 0.3365], ["Ni", "2a", 0, 0, 0], ["F", "4f", 0.2819, 0.2819, 0], ["F", "8j", 0.3067, 0.3067, 0.3503]], "relaxed_in": "r²SCAN+U (U = 2.4 eV on Ni)", "starting_structure": "a calculated one from the Alexandria database"}, "values": {"filled_shells": {"Ag 4d": {"electrons_per_atom": 9.3, "centre_eV": -2.53, "lower_mark_eV": -5.1, "upper_mark_eV": -0.8}, "Ni 3d": {"electrons_per_atom": 8.1, "centre_eV": -2.48, "lower_mark_eV": -5.5, "upper_mark_eV": -0.9}, "F 2p": {"electrons_per_atom": 5.7, "centre_eV": -3.67, "lower_mark_eV": -5.6, "upper_mark_eV": -1.3}}, "states_at_the_fermi_level_per_eV_per_atom": 0.052, "mean_states_per_eV_per_atom_in_ranges_from_the_fermi_level": {"−1.5 to 0 eV": 0.78, "−0.3 to 0 eV": 0.37, "0 to 0.3 eV": 0.066, "0 to 1.5 eV": 0.15}, "shares_at_the_fermi_level_percent": {"Ag 4d": 53, "F 2p": 41, "Ni 3d": 6, "the rest": 1}, "states_at_the_fermi_level_per_eV_per_atom_of_its_element": {"Ag 4d": 0.12, "Ni 3d": 0.026, "F 2p": 0.032}}, "ground_state": {"method": "r²SCAN+U", "program": "our DFT code", "energy_above_hull_meV_per_atom": 50, "magnetic_order": "ferrimagnetic", "kind_of_order_is_decided_in_this_method": false}, "notes_on_the_results": {"notes": ["Within 1.5 eV of the Fermi level the density of states, per eV and atom and averaged over about 0.1 eV, is highest (1.66) at the lower end of that range. Within 1.5 eV of the Fermi level it is lowest (0.000) at the upper end of that range.", "The remaining notes are on the crystal's structure and ground state.", "The electrons with a U may settle in several states, and this is the lowest that a search found in this cell.", "The crystal comes out as a metal with its U, which suits insulators: a U favours moments, and an order of charges or orbitals that would open a gap can be missed."]}, "run_times": {"this_property": ["Our DFT code, r²SCAN+U single point with density of states (18 atoms, 256 k-points, 1,372-point k-mesh for the density of states, spin-polarised): 57 s on 16 vCPUs (AMD EPYC)."]}}